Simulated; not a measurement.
{"property": "XPS core-level shifts at a defect", "host": "Hf₀.₅Zr₀.₅O₂ in hafnia's polar orthorhombic form, with Hf and Zr in alternate (001) planes", "formula": "HfZrO4", "space_group": "Pc", "defect": "Ta on a site of Hf next to a vacancy of Hf", "symbol": "Ta_Hf–v_Hf(-3)", "charge": -3, "series": ["Core-level shifts of Ta in Hf₀.₅Zr₀.₅O₂ in hafnia's polar orthorhombic form, with Hf and Zr in alternate (001) planes", "Core-level shifts of the host's atoms around a guest on a site of Hf next to a vacancy of Hf in Hf₀.₅Zr₀.₅O₂ in hafnia's polar orthorhombic form, with Hf and Zr in alternate (001) planes"], "method": "Every value is calculated by DFT, and not measured, in the plane-wave PAW program VASP 6.6.1. The cell has 144 sites, on a lattice from r²SCAN in our DFT code, with one mean-value k-point, a cutoff of 410 eV and the PAW files Hf_sv_GW, O, Ta_pv and Zr_sv. The start is the lowest state of this charge in an earlier search of many sites, shapes and spins, in r²SCAN and HSE06. Its relaxation is in the meta-GGA r²SCAN, as a closed shell. That state's bonds, charges and core levels are used to choose at most three atoms, within 5.5 Å of the defect. On that structure, r²SCAN, the screened hybrid HSE06 and the GGA PBEsol give each one's binding energy as the difference of two total energies (ΔSCF), without and with a whole core hole. Its electron leaves the cell, the valence electrons relax, and the atoms and the other core electrons are held. The hole has no spin, and there is no spin–orbit coupling. Such an energy holds a constant of the PAW file, so only its shift is given, from a reference in the same supercell. Our own code aligns each cell with the perfect one by its far atoms' core levels, and takes out the potential of a charged defect's images, as Kumagai and Oba's point charges (Phys. Rev. B 89, 195205) in the crystal's calculated static permittivity. Bader charges are from critic2, with the smooth valence density summed in the whole density's basins, so they can differ from all-electron ones. The warm-ups start from neutral atoms' density, which in a charged cell draws a harmless warning from VASP's mixer (BRMIX).", "definitions": "A positive shift is to a higher binding energy. It's that between two peaks of one sample, with one Fermi level, in the limit of few defects. A defect that moves the Fermi level also moves all the peaks together, which isn't counted. A charged defect's own potential is counted, with no screening by free carriers or by a nearby defect of the other sign. The initial-state part is from the Kohn–Sham core level in the ground state, and the screening part is the rest, which is negative where the electrons screen the hole better than at the reference. The final state is the one that an SCF with a closed shell reached, and there are no satellites, widths or intensities. Few atoms lie beside a dilute defect, so a shift doesn't show that its peak could be seen. A small v is a vacancy.", "lab_check": "This method missed its lab check, whose mark was a mean miss of 25%. On 36 shifts of a host's atom with one or two known bonds changed, r²SCAN's mean miss was 0.63 eV, or 56% of the measured shifts' mean size (59% in HSE06 and 52% in PBEsol). Of the 34 that were measured at 0.3 eV or more, it gave 33 the right sign and 1 almost no shift, but it gave the smaller shift of Si–H in silicon the wrong sign. All are lines of O, C, Si, Ge or As, so no metal's line was checked, and none was measured at a lone defect in a bulk crystal. They are of the same bond at a surface, at an interface or in a film, where its strain, screening and charge differ. Our shift was too large in 13 of the 14 where our defect was charged (mostly O–H), and too small in 15 of the 22 where it was neutral. On 6 shifts between two forms of a guest, mostly in heavily doped or implanted samples, r²SCAN's mean miss was 2.55 eV (89%), with every sign right. Most of that miss is from two shifts in SiO₂ between forms of opposite charge, which it made about 2.5 times too large.", "known_error": "In our tests in r²SCAN, a cell about twice as large moved 35 shifts at 16 charged defects by a mean 0.02 eV (1.5% of their mean size) and at most 0.08, and 12 shifts at 6 neutral ones by a mean 0.04 eV (6%) and at most 0.15, at a deep defect in silicon. A cutoff of 600 eV with harder PAW files for the light elements moved 20 shifts by a mean 0.01 eV (0.7%). Like atoms' core levels in the perfect cells differ by up to 0.04 eV, and mostly by under 0.01, so a shift of under 0.1 eV means little. Searching 61 defects again, with three times the random moves, found a lower state at 7 of their 183 stable charges (4%).", "notes": ["In our test on one pair of gas molecules, the frozen core of this PAW file for Ta made the Ta 4f shift 16% larger than all-electron ΔSCF's in PySCF."], "lines": [{"line": "Ta 4f", "atom": "Ta1", "which": "the defect's own Ta", "neighbours_in_r²SCAN": "7 O at 1.97 to 2.19 Å", "Bader_charge_in_r²SCAN_e": 2.92, "against": "the line of Ta_Hf(+1) in the same crystal", "shift_eV": {"r²SCAN": -0.81, "HSE06": -0.84, "PBEsol": -0.78}, "agreement_between_methods": "The three methods agree on the sign. They span 0.06 eV, or 7% of their mean size.", "parts_in_r²SCAN_eV": {"initial_state": -0.81, "screening": 0.0}, "alignment_and_images_included_in_r²SCAN_eV": -0.73, "reference_sites_in_r²SCAN": [{"neighbours": "7 O at 1.93 to 2.21 Å", "Bader_charge_e": 2.94}]}, {"line": "O 1s", "atom": "O2", "which": "the O whose bonds the defect changes most, or one of several such, which is on or near a site of its own, 2.0 Å from the nearest part of the defect", "neighbours_in_r²SCAN": "1 Ta at 1.97 Å and 2 Zr at 2.10 to 2.23 Å", "Bader_charge_in_r²SCAN_e": -1.25, "against": "the line of O on the same kind of site in the perfect crystal", "shift_eV": {"r²SCAN": -0.84, "HSE06": -0.87, "PBEsol": -0.83}, "shift_from_the_mean_line_of_all_its_sites_eV": {"r²SCAN": -0.61, "HSE06": -0.63, "PBEsol": -0.6}, "agreement_between_methods": "The three methods agree on the sign. They span 0.04 eV, or 5% of their mean size.", "parts_in_r²SCAN_eV": {"initial_state": -0.69, "screening": -0.15}, "alignment_and_images_included_in_r²SCAN_eV": -0.64, "reference_sites_in_r²SCAN": [{"share": 0.25, "neighbours": "2 Hf at 2.12 to 2.24 Å and 2 Zr at 2.15 to 2.26 Å", "Bader_charge_e": -1.34, "shift_from_the_mean_eV": 0.21}, {"is_this_atom's": true, "share": 0.25, "neighbours": "2 Hf at 2.13 to 2.25 Å and 2 Zr at 2.13 to 2.26 Å", "Bader_charge_e": -1.34, "shift_from_the_mean_eV": 0.23}, {"share": 0.25, "neighbours": "2 Hf at 2.04 to 2.13 Å and 1 Zr at 2.17 Å", "Bader_charge_e": -1.32, "shift_from_the_mean_eV": -0.22}, {"share": 0.25, "neighbours": "2 Zr at 2.04 to 2.16 Å and 1 Hf at 2.13 Å", "Bader_charge_e": -1.32, "shift_from_the_mean_eV": -0.22}]}, {"line": "O 1s", "atom": "O10", "which": "of the O at and around the defect, the one with the largest initial-state shift, which is on or near a site of its own, 2.3 Å from the nearest part of the defect", "neighbours_in_r²SCAN": "2 Zr at 2.05 to 2.10 Å and 1 Hf at 2.12 Å", "Bader_charge_in_r²SCAN_e": -1.25, "against": "the line of O on the same kind of site in the perfect crystal", "shift_eV": {"r²SCAN": -1.2, "HSE06": -1.26, "PBEsol": -1.15}, "shift_from_the_mean_line_of_all_its_sites_eV": {"r²SCAN": -0.98, "HSE06": -1.03, "PBEsol": -0.93}, "agreement_between_methods": "The three methods agree on the sign. They span 0.11 eV, or 9% of their mean size.", "parts_in_r²SCAN_eV": {"initial_state": -1.08, "screening": -0.12}, "alignment_and_images_included_in_r²SCAN_eV": -0.62, "reference_sites_in_r²SCAN": [{"is_this_atom's": true, "share": 0.25, "neighbours": "2 Hf at 2.12 to 2.24 Å and 2 Zr at 2.15 to 2.26 Å", "Bader_charge_e": -1.34, "shift_from_the_mean_eV": 0.21}, {"share": 0.25, "neighbours": "2 Hf at 2.13 to 2.25 Å and 2 Zr at 2.13 to 2.26 Å", "Bader_charge_e": -1.34, "shift_from_the_mean_eV": 0.23}, {"share": 0.25, "neighbours": "2 Hf at 2.04 to 2.13 Å and 1 Zr at 2.17 Å", "Bader_charge_e": -1.32, "shift_from_the_mean_eV": -0.22}, {"share": 0.25, "neighbours": "2 Zr at 2.04 to 2.16 Å and 1 Hf at 2.13 Å", "Bader_charge_e": -1.32, "shift_from_the_mean_eV": -0.22}]}], "structure_in_r²SCAN": {"shape": "One Ta lies on a 7-fold site of Hf, with 7 O at 1.97 to 2.19 Å. A 7-fold site of Hf is empty, 3.48 Å from the Ta.", "largest_force_eV_per_Å": 0.03, "triplet_above_the_closed_shell_at_this_structure_and_k_point_eV": 4.26, "nearest_and_most_shifted_atoms": {"columns": "atom, x, y and z (Å from the defect's middle), Bader charge (e), and initial-state shift (eV; Hf 4f, O 1s, Ta 4f and Zr 3d) from its own site in the perfect crystal, or for one of the defect's own atoms from its reference", "rows": ["Ta1 1.306 1.150 -0.015 +2.92 -0.81", "O2 0.009 0.466 -1.325 -1.25 -0.69", "O3 0.063 0.369 1.294 -1.24 -0.56", "O4 0.515 2.885 -0.550 -1.28 -0.11", "O5 2.413 -0.178 -1.209 -1.32 -0.20", "O6 3.031 2.177 -0.670 -1.32 -0.12", "O7 1.853 2.204 1.786 -1.30 -0.33", "O8 -2.311 -2.919 -0.783 -1.21 -1.07", "O9 2.577 -0.124 1.227 -1.33 -0.20", "O10 -2.837 -0.112 1.322 -1.25 -1.08", "O11 0.485 -2.291 -0.881 -1.24 -0.90", "O12 -0.802 -2.077 2.255 -1.24 -0.87", "O13 -3.020 0.001 -1.358 -1.26 -0.90", "O14 -3.453 -2.899 1.882 -1.31 -0.38", "Zr15 -1.653 1.118 2.463 +2.65 -0.48", "Zr16 0.945 -1.196 -2.475 +2.66 -0.58", "Hf17 -3.929 1.167 0.026 +2.64 -0.63", "Zr18 -1.649 -3.754 -2.421 +2.63 -0.72"]}, "references": {"Ta_Hf(+1)": "One Ta lies on a 7-fold site of Hf, with 7 O at 1.93 to 2.21 Å."}, "primitive_cell_Å": ["0.0000 5.0511 0.0000", "-0.0077 0.0000 5.0781", "5.2654 0.0000 -0.0080"], "supercell_matrix": [[-2, 1, -1], [1, -2, -1], [-1, -2, 1]], "nearest_image_Å": 12.5}, "run_times": ["r²SCAN relaxation in VASP, with core levels and a triplet's single point, 2 runs (143 to 144 atoms): 1,055 to 1,389 s each on 16 vCPUs (Intel Xeon).", "r²SCAN relaxation of the perfect cell in VASP, with core levels (144 atoms): 748 s on 16 vCPUs (AMD EPYC).", "r²SCAN single point in VASP, and its Bader charges in critic2, 3 runs (143 to 144 atoms): 220 to 354 s each on 16 vCPUs (AMD EPYC).", "r²SCAN single points without a core hole and with each, in VASP, from a semilocal warm-up, 3 runs (143 to 144 atoms): 476 to 1,071 s each on 16 vCPUs (AMD EPYC, Intel Xeon).", "HSE06 single point without a core hole, in VASP, from a semilocal warm-up, 3 runs (143 to 144 atoms): 1,276 to 1,734 s each on 16 vCPUs (AMD EPYC, Intel Xeon).", "HSE06 single point with a core hole, in VASP, from a semilocal warm-up, 8 runs (143 to 144 atoms): 953 to 1,688 s each on 16 vCPUs (AMD EPYC, Intel Xeon).", "PBEsol single points without a core hole and with each, in VASP, from a semilocal warm-up, 3 runs (143 to 144 atoms): 362 to 459 s each on 16 vCPUs (AMD EPYC, Intel Xeon).", "PBEsol single point without a core hole, in VASP, from a semilocal warm-up (144 atoms): 122 s on 16 vCPUs (AMD EPYC)."]}